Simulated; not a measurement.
{"formula": "ScIn(BO3)2", "space_group": "R-3", "property": "point defect", "of": {"defect": "interstitial O"}, "method": {"name": "HSE06 supercell at one k-point, with the atoms held where r²SCAN left them after a search in PBEsol, and corrected for its size", "program": "VASP 6.6.1, with our DFT code for the band gap and the permittivities, and pydefect 0.10.1 for the correction"}, "notes": ["Charges from +2 to −2 were calculated, in a supercell of 80 atoms whose images lie 9.6 Å apart. There, at one mean-value k-point, away from Γ, VASP relaxed 16 defect structures with PBEsol, and then, with r²SCAN, the best at each charge that the defect held. A relaxation stops, often at its first step in the second functional, once it is predicted to gain under 4 meV more in the first or 8 meV in the second, and that gain is counted. One that runs out of steps may have up to 50 meV left. The size correction (after Kumagai and Oba) uses a static permittivity of 10.4 to 10.9 by axis.", "Each charge's spin was chosen at a k-point that splits degenerate levels, and in PBEsol unless another came close there, so a higher one may be the true one. Only its likeliest places were calculated, so a lower one may have been missed. Only the nearest neighbours are listed, so longer bonds may be left out.", "The remaining notes are on the crystal's structure and ground state.", "The gap in r²SCAN is typically 20 to 30% too narrow, by our tests."], "caution": "Some of these results are doubtful; see the notes after them.", "values": {"host_band_gap_eV": 5.97, "stable_charges": [1, 0, -2], "transition_levels": [{"charges": "+1/0", "above_valence_band_eV": 0.69, "below_conduction_band_eV": 5.29}, {"charges": "0/-2", "above_valence_band_eV": 2.81, "below_conduction_band_eV": 3.17}]}, "structure": {"cell": {"a": 4.804, "c": 15.387}, "sites": [["Sc", "3a", 0, 0, 0], ["In", "3b", 0, 0, 0.5], ["B", "6c", 0, 0, 0.2503], ["O", "18f", 0.0084, 0.2907, 0.7493]], "relaxed_in": "r²SCAN", "starting_structure": "a calculated one, made by putting other elements into a structure from the Materials Project or the Crystallography Open Database and relaxing it with the learned potential PET-OMat"}, "ground_state": {"method": "r²SCAN", "program": "our DFT code", "energy_above_hull_meV_per_atom": 0, "magnetic_order": "none"}, "notes_on_the_results": {"notes": ["VASP then ran HSE06 on five of the defect's structures and on the perfect cell, with the atoms held. Those are the states that were stable in r²SCAN or might become so, and the hybrid hasn't tested any other charge. The valence-band top is the perfect cell's highest level, moved by r²SCAN's step from its k-point to the true top, and the gap of 6.0 eV is HSE06's by our DFT code.", "As the Fermi level rises through the gap, the defect's charge goes from +1 to 0, then −2. (+1/0) lies 0.69 eV above the valence-band top and 5.29 eV below the conduction-band bottom. (0/−2) lies 2.81 eV above the valence-band top and 3.17 eV below the conduction-band bottom. It takes more than one electron at once (negative U), and there the charge −1 lies 0.30 eV higher.", "Counting from the valence-band top, the study from r²SCAN's energies, in the same gap, has (+2/+1) at 0.21 eV; (+1/0) at 0.95 eV; (0/−2) at 2.65 eV.", "At a charge of −2, it has 1 B at 1.45 Å, 1 Sc at 2.08 Å and 1 In at 2.15 Å, and one O atom has moved 0.9 Å away from it. At a charge of 0, it has 1 O at 1.43 Å. At a charge of +1, with one unpaired electron and 69% of the atoms' spin on two O, it has 1 O at 1.37 Å.", "At a charge of +1, HSE06 leaves a force of 1.7 eV/Å, net of any in the perfect cell, on an atom, so that state might gain up to some tenths of an eV by relaxing.", "HSE06 often makes so wide a gap too narrow, by a few tenths of an eV or, in the widest, by over 2 eV, so levels may lie further from one edge or both than is given, and one just inside the true gap may be missed."], "on_the_method": {"known_error": "This sort of defect wasn't checked systematically, but donors' levels deeper than 0.1 eV were 0.3 eV from measured ones on average, and anion vacancies' 0.5 eV."}}, "run_times": {"this_property": ["Our DFT code, r²SCAN single point (10 atoms, 100 k-points): 7 s on 4 vCPUs (Intel Xeon Platinum 8488C).", "Our DFT code, HSE06 single point with band energies (10 atoms, 4×4×4 k-mesh, bands at 1 k-point): 16 s on 16 vCPUs (AMD EPYC).", "Our DFT code, r²SCAN single point with band energies (10 atoms, 196 k-points, bands at 4 k-points): 6 s on 4 vCPUs (Intel Xeon).", "Our DFT code, r²SCAN DFPT Γ-point phonons, permittivity and Born charges with their ground state (10 atoms, 100 k-points, further k-points of its own for the field's response): 15 s on 16 vCPUs (AMD EPYC).", "pydefect, finite-size charge corrections, 19 runs: 2 to 3 s each on 4 vCPUs (AMD EPYC), summing to 43 s.", "Its runs, timed or not, include those on the perfect crystal, and the semilocal search for the defect's structures."]}}